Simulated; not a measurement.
{"formula": "BaHf(PO4)2", "space_group": "C2/m", "property": "point defect", "of": {"defect": "interstitial H"}, "method": {"name": "HSE06 supercell at one k-point, with the atoms held where r²SCAN left them after a search in PBEsol, and corrected for its size", "program": "VASP 6.6.1, with our DFT code for the band gap and the permittivities, and pydefect 0.10.1 for the correction", "known_error": "Hydrogen's levels were 0.09 eV from measured ones on average in eight semiconductors, though in wide gaps it came out deep where a shallow state is also seen."}, "notes": ["Charges from +1 to −3 were calculated, in a supercell of 48 atoms whose images lie 9.5 Å apart. There, at one mean-value k-point, away from Γ, VASP relaxed 17 defect structures with PBEsol, and then, with r²SCAN, the best at each charge that the defect held. A relaxation stops, often at its first step in the second functional, once it is predicted to gain under 4 meV more in the first or 8 meV in the second, and that gain is counted. One that runs out of steps may have up to 50 meV left. The size correction (after Kumagai and Oba) uses a static permittivity of 8.1 to 17.8 by axis.", "The study in r²SCAN has these doubts. A charge more negative than −1 would be unusual for this defect, and isn't counted. Its last electrons may be trapped on the host's atoms beside it. Whether a charge more negative than −1 is stable isn't known, since that turns on an energy that this method can't give. The hybrid ran only on its structures, so a level beside a charge of −2 isn't settled here either.", "Only its likeliest places were calculated, so a lower one may have been missed. Only the nearest neighbours are listed, so longer bonds may be left out.", "The remaining notes are on the crystal's structure and ground state.", "The gap in r²SCAN is typically 20 to 30% too narrow, by our tests."], "caution": "Some of these results are doubtful; see the notes after them.", "values": {"host_band_gap_eV": 6.82, "stable_charges": [1, -1], "further_charges_may_be_stable": true, "transition_levels": [{"charges": "+1/-1", "above_valence_band_eV": 4.58, "below_conduction_band_eV": 2.25}]}, "structure": {"cell": {"a": 8.546, "b": 5.313, "c": 7.892, "beta": 93.46}, "sites": [["Ba", "2a", 0, 0, 0], ["Hf", "2c", 0, 0, 0.5], ["P", "4i", 0.3636, 0, 0.719], ["O", "4i", 0.2282, 0, 0.5828], ["O", "4i", 0.313, 0, 0.8991], ["O", "8j", 0.0349, 0.2637, 0.3111]], "relaxed_in": "r²SCAN", "starting_structure": "a calculated one from the Materials Project"}, "ground_state": {"method": "r²SCAN", "program": "our DFT code", "energy_above_hull_meV_per_atom": 0, "magnetic_order": "none"}, "notes_on_the_results": {"notes": ["VASP then ran HSE06 on four of the defect's structures and on the perfect cell, with the atoms held. Those are the states that were stable in r²SCAN or might become so, and the hybrid hasn't tested any other charge. The valence-band top is the perfect cell's highest level, moved by r²SCAN's step from its k-point to the true top, and the gap of 6.8 eV is HSE06's by our DFT code. These values leave out spin–orbit coupling, which narrows the ground state's gap by 0.02 eV.", "As the Fermi level rises through the gap, the defect's charge seems to go from +1 to −1, then −2. (+1/−1) lies 4.58 eV above the valence-band top and 2.25 eV below the conduction-band bottom. It takes more than one electron at once (negative U), and there the charge 0 lies 0.83 eV higher. (−1/−2) isn't settled, and came out 6.46 eV above the valence-band top and 0.36 eV below the conduction-band bottom.", "Counting from the valence-band top, the study from r²SCAN's energies, in the same gap, has (+1/−1) at 4.45 eV; (−1/−2) at 6.56 eV. Not all of that study's levels are settled.", "At a charge of +1, it has 2 O at 1.12 to 1.29 Å. At a charge of −1, it has 1 Hf at 1.90 Å. At a charge of −2, with one unpaired electron and 92% of the atoms' spin on one Hf, it has 1 Hf at 1.87 Å, and 2 O atoms have moved 0.8 to 1.1 Å away from it.", "HSE06 often makes so wide a gap too narrow, by a few tenths of an eV or, in the widest, by over 2 eV, so levels may lie further from one edge or both than is given, and one just inside the true gap may be missed."]}, "run_times": {"this_property": ["Our DFT code, r²SCAN single point (12 atoms, 48 k-points): 9 s on 4 vCPUs (AMD EPYC).", "Our DFT code, HSE06 single point with band energies (12 atoms, 30 k-points, bands at 3 k-points): 56 s on 16 vCPUs (AMD EPYC).", "Our DFT code, r²SCAN single point with band energies (12 atoms, 108 k-points, bands at 4 k-points): 10 s on 4 vCPUs (AMD EPYC).", "Our DFT code, r²SCAN DFPT Γ-point phonons, permittivity and Born charges with their ground state (12 atoms, 48 k-points, further k-points of its own for the field's response): 26 s on 16 vCPUs (AMD EPYC).", "pydefect, finite-size charge corrections, 22 runs: 2 to 3 s each on 4 vCPUs (AMD EPYC), summing to 47 s.", "Its runs, timed or not, include those on the perfect crystal, and the semilocal search for the defect's structures."]}}